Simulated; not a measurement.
{"formula": "Cs2NaBi", "space_group": "Cmcm", "property": "relaxed structure and formation energy", "method": {"name": "r²SCAN+rVV10", "program": "dft"}, "notes": ["A learned potential took the relaxation's first steps, and DFT finished it. No distortion of lower symmetry was looked for, except any that an order of spins or orbitals brings, so the crystal may be unstable against one.", "The values with spin–orbit coupling rest on a further run, with no atom moved. All the others leave it out.", "The hull is built from a list of measured and predicted phases of these elements, in the same method. Most of those were relaxed by a learned potential and then loosely by DFT, which in a few left the potential's cell as it was.", "Without spin–orbit coupling, which lowers free atoms of Tl, Pb, Bi and Po, the cohesive energy is too high.", "The formation energy is relative to bcc Cs, bcc Na and rhombohedral Bi.", "Its two gaps alone don't show whether spin–orbit coupling has inverted the bands.", "Without spin–orbit coupling, the gap in r²SCAN+rVV10 of a compound of Pb, Bi or Po can be far wider than the real one, as it is in PbTe and Bi₂Te₃.", "With spin–orbit coupling a gap in r²SCAN+rVV10 is usually too narrow, unless the bands are inverted, so it needn't be nearer the real one than the gap without."], "caution": "Some of these results are doubtful; see the notes after them.", "structure": {"cell": {"a": 11.753, "b": 9.691, "c": 6.888}, "sites": [["Cs", "8g", 0.1682, 0.3694, 0.25], ["Na", "4a", 0, 0, 0], ["Bi", "4c", 0, 0.7377, 0.25]], "relaxed_in": "r²SCAN+rVV10", "before_relaxation": {"source": "a calculated one from the Alexandria database", "space_group": "Cmcm", "cell": {"a": 11.971, "b": 9.847, "c": 7.07}, "sites": [["Cs", "8g", 0.1697, 0.3646, 0.25], ["Na", "4a", 0, 0, 0], ["Bi", "4c", 0, 0.7372, 0.25]]}}, "values": {"formation_energy_eV_per_atom": -0.515, "energy_above_hull_meV_per_atom": 14, "cohesive_energy_eV_per_atom": 1.82, "band_gap_eV": 0.55, "gap_is_direct": false, "least_direct_gap_eV": 0.72, "density_g_per_cm3": 4.21, "volume_Å3_per_atom": 49.04, "magnetic_order": "none", "formation_energy_with_spin_orbit_eV_per_atom": -0.515, "band_gap_with_spin_orbit_eV": 0.24, "least_direct_gap_with_spin_orbit_eV": 0.37, "dimensions_of_bonding": 3, "is_polar": false, "nearest_neighbours_Å": {"Na–Bi": 3.07, "Cs–Cs": 3.95}, "neighbours": {"Cs": "5 Cs (1 at 3.95, 2 at 4.27 and 2 at 4.57 Å), 4 Bi (1 at 4.08 and 3 at 4.10 Å) and 4 Na (2 at 4.44 and 2 at 4.45 Å)", "Na": "2 Bi at 3.07 Å (180° apart), 2 Na at 3.44 Å and 8 Cs (4 at 4.44 and 4 at 4.45 Å)", "Bi": "2 Na at 3.07 Å (68° apart) and 8 Cs (2 at 4.08 and 6 at 4.10 Å)"}, "lowest_mixture_of_other_formulas": [{"formula": "Cs3Bi", "space_group": "Fm-3m", "share_of_atoms": 0.667, "formation_energy_eV_per_atom": -0.538, "structure_is_from": "the Materials Project"}, {"formula": "Na3Bi", "space_group": "P6_3/mmc", "share_of_atoms": 0.333, "formation_energy_eV_per_atom": -0.495, "structure_is_from": "the Materials Project"}], "energy_above_that_mixture_meV_per_atom": 9}, "notes_on_the_results": {"notes": ["With a gap as narrow as this crystal's, r²SCAN+rVV10 can put the wrong valley lowest, as it does in Ge.", "The crystal lies 14 meV per atom above another structure of this formula, one from OQMD in space group P6_3/mmc. That structure has a formation energy of −0.530 eV per atom and 46.2 Å³ per atom, and is listed with 8 atoms in its primitive cell. On its own mesh of k-points, that structure's gap is 0.5 eV in r²SCAN+rVV10 (a full calculation, which looks between those k-points, may find it up to 1 eV narrower, or closed).", "No moments survive from a start with parallel spins.", "The band gap is indirect, from a point near k = (0.28, 0.04, 0.47) to Γ. The least direct gap lies at Γ. Here k is in the reciprocal axes of the conventional cell."], "on_the_method": {"known_error": "On compounds with a large volume per atom in our tests, it missed measured formation enthalpies by 0.06 eV per atom and volumes by 1.7% on average. Its competing phases and elements may have used any of our builds. Put on one zero, their energies agreed within 0.13 meV per atom in nine of ten, but about one magnetic run in fifty ended in another state."}}, "run_times": {"relaxation_and_ground_state": ["The learned potential PET-MAD, first guess at the structure, which DFT may not use (8 atoms): 10 s on 4 vCPUs (AMD EPYC).", "r²SCAN+rVV10 single point, 2 runs (8 atoms): 12 s (36 k-points) and 21 s (24 k-points, spin-polarised) on 4 vCPUs (Intel Xeon).", "r²SCAN+rVV10 relaxation, 2 runs (8 atoms): 7 s (96 k-points, 2 steps) and 9 s (48 k-points, 6 steps) on 16 vCPUs (Intel Xeon).", "r²SCAN+rVV10 single point with band energies (8 atoms, 72 k-points, bands at 71 k-points): 16 s on 16 vCPUs (Intel Xeon).", "r²SCAN+rVV10 single point with band energies, 2 runs (8 atoms, 72 k-points, bands at 15 k-points): 20 to 21 s each on 4 vCPUs (Intel Xeon).", "r²SCAN+rVV10+SOC single point with band energies, 2 runs (8 atoms, 36 k-points): 11 s (bands at 12 k-points) and 17 s (with a search for the band edges over many further k-points) on 16 vCPUs (Intel Xeon).", "Together these used 22 vCPU-minutes."]}}